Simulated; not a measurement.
{"formula": "CuOsBr6", "space_group": "C2/m", "property": "relaxed structure and formation energy", "method": {"name": "r²SCAN+rVV10", "program": "dft", "known_error": "On crystals of molecules or chains in our tests, it missed measured formation enthalpies by 0.07 eV per atom and volumes by 3% on average. Its competing phases and elements may have used any of our builds. Put on one zero, their energies agreed within 0.13 meV per atom in nine of ten, but about one magnetic run in fifty ended in another state."}, "notes": ["The values with spin–orbit coupling rest on a further run, with no atom moved and the spins started along c. All the others leave it out.", "The hull is built from a list of measured and predicted phases of these elements, in the same method. Most of those were relaxed by a learned potential and then loosely by DFT, which in a few left the potential's cell as it was.", "In our tests the cohesive energies of 22 transition metals missed by 0.4 eV per atom on average, and a compound carries its elements' errors in proportion.", "A label such as Br1 counts that element's sites, in the structure's order.", "The formation energy is relative to fcc Cu, hcp Os and solid Br₂.", "Our list of phases has no other structure of this formula, so none was compared.", "r²SCAN binds monovalent Cu in halides too weakly against divalent Cu and the metal, by 0.3 to 0.5 eV for each Cu atom in our tests against measurement. So it makes the real CuCl, CuBr and CuI unstable, and halides with less Cu too stable.", "Its gap is called direct or indirect in the zone of the magnetic cell, which is 4 times as large as the crystal's primitive cell and folds its bands.", "Without a U, the gap in r²SCAN+rVV10 of a compound with moments on an open d shell can be several times too narrow.", "The magnetic orders were compared without spin–orbit coupling, which is strong on Os, and can change which is lowest.", "r²SCAN+rVV10 can choose the wrong magnetic order, or give one to a crystal that really has none."], "caution": "Some of these results are doubtful; see the notes after them.", "structure": {"cell": {"a": 6.582, "b": 10.798, "c": 7.226, "beta": 123.04}, "sites": [["Cu", "2a", 0, 0, 0], ["Os", "2c", 0, 0, 0.5], ["Br", "4i", 0.4397, 0, 0.7195], ["Br", "8j", 0.003, 0.1554, 0.243]], "relaxed_in": "r²SCAN+rVV10", "before_relaxation": {"source": "a calculated one from the Alexandria database", "space_group": "C2/m", "cell": {"a": 7.665, "b": 11.621, "c": 7.294, "beta": 117.91}, "sites": [["Cu", "2a", 0, 0, 0], ["Os", "2c", 0, 0, 0.5], ["Br", "4i", 0.3601, 0, 0.6798], ["Br", "8j", 0.0023, 0.1459, 0.2441]]}}, "values": {"formation_energy_eV_per_atom": -0.277, "energy_above_hull_meV_per_atom": 17, "cohesive_energy_eV_per_atom": 2.98, "band_gap_eV": 0.46, "gap_is_direct": false, "least_direct_gap_eV": 0.5, "density_g_per_cm3": 5.66, "volume_Å3_per_atom": 26.91, "magnetic_order": "antiferromagnetic", "kind_of_order_is_decided_in_this_method": true, "net_moment_μB_per_formula_unit": 0.0, "formation_energy_with_spin_orbit_eV_per_atom": -0.282, "band_gap_with_spin_orbit_eV": 0.45, "dimensions_of_bonding": 1, "is_polar": false, "nearest_neighbours_Å": {"Cu–Br": 2.42, "Os–Br": 2.43}, "neighbours": {"Cu": "6 Br (4 at 2.42 and 2 at 3.09 Å) [CuBr₆ octahedron, uneven bonds]", "Os": "6 Br (2 at 2.43 and 4 at 2.51 Å) [OsBr₆ octahedron, angles 84 to 96°]", "Br1": "1 Os at 2.43 Å and 1 Cu at 3.09 Å (Os–Br–Cu 180°)", "Br2": "1 Cu at 2.42 Å and 1 Os at 2.51 Å (Cu–Br–Os 94°)"}, "shortest_distances_of_other_pairs_Å": {"Cu–Os": 3.61}, "lowest_mixture_of_other_formulas": [{"formula": "OsBr4", "space_group": "Cmmm", "share_of_atoms": 0.625, "formation_energy_eV_per_atom": -0.218, "structure_is_by_analogy": true}, {"formula": "CuBr2", "space_group": "C2/m", "share_of_atoms": 0.375, "formation_energy_eV_per_atom": -0.422, "structure_is_from": "the Materials Project"}], "energy_above_that_mixture_meV_per_atom": 17}, "notes_on_the_results": {"notes": ["DFT reaches this structure both by itself and after a learned potential has taken the relaxation's first steps. No distortion of lower symmetry was looked for, except any that an order of spins or orbitals brings, so the crystal may be unstable against one.", "The crystal's relaxation moved far from the starting structure.", "Through its 6 Br, Cu shares edges with 2 Os, and corners with 2 Os. Through its 6 Br, Os shares edges with 2 Cu, and corners with 2 Cu.", "The strongest bonds, judged by their lengths, form chains, and the shortest contact between those is Cu–Br at 3.09 Å."]}, "run_times": {"relaxation_and_ground_state": ["The learned potential PET-MAD, first guess at the structure, which DFT may not use (8 atoms): 11 s on 4 vCPUs (AMD EPYC).", "r²SCAN+rVV10 single point, 3 runs (8 atoms): from 11 s (135 k-points, light settings) to 14 s (36 k-points, spin-polarised) on 4 vCPUs (Intel Xeon), summing to 38 s.", "r²SCAN+rVV10 single point, 24 runs (spin-polarised): from 4 s (8 atoms, 96 k-points, light settings) to 27 s (16 atoms, 48 k-points, light settings) on 16 vCPUs, summing to 4.6 min.", "r²SCAN+rVV10 relaxation, 6 runs (spin-polarised): from 4 s (8 atoms, 42 k-points, 2 steps) to 65 s (32 atoms, 48 k-points, 5 steps) on 16 vCPUs, summing to 2.3 min.", "r²SCAN+rVV10 single point with band energies, 5 runs (32 atoms, spin-polarised): from 27 s (16 k-points, bands at 15 k-points) to 83 s (48 k-points, bands at 48 k-points) on 16 vCPUs, summing to 5.0 min.", "r²SCAN+rVV10+SOC single point with band energies (32 atoms, 16 k-points, bands at 15 k-points): 1.9 min on 16 vCPUs (Intel Xeon).", "Together these used 3.8 vCPU-hours."]}}